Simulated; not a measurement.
{"formula": "Ni4B3", "space_group": "Pnma", "property": "plasma frequency and Fermi velocity", "method": {"name": "r²SCAN", "program": "The DFT code and BoltzTraP2 26.3.1", "known_error": "In our tests on 28 metals, its plasma frequencies missed the measured ones by 13% in the median and were mostly too high, most of all in the magnets Fe and FeSn, at 1.7 and 2.6 times the measured."}, "notes": ["BoltzTraP2 interpolated the bands from 420 irreducible k-points. The sums over the Fermi surface are at 300 K, without spin–orbit coupling. The plasma frequency is Drude's, unscreened. All electrons are taken to have one mean free path λ, which isn't calculated. Correlations that make electrons heavier are left out."], "values": {"plasma_frequency_eV": 2.79, "rms_fermi_velocity_1e5_m_per_s": 2.46, "resistivity_times_mean_free_path_1e-16_ohm_m2": 17.5, "lowest_plasma_frequency_eV": 2.34, "highest_plasma_frequency_eV": 3.22, "resistivity_times_mean_free_path_along_best_axis_1e-16_ohm_m2": 13.8, "resistivity_times_mean_free_path_along_worst_axis_1e-16_ohm_m2": 22.6}, "structure": {"cell": {"a": 11.835, "b": 2.981, "c": 6.512}, "sites": [["Ni", "4c", 0.0503, 0.25, 0.251], ["Ni", "4c", 0.1231, 0.25, 0.6694], ["Ni", "4c", 0.2995, 0.25, 0.8817], ["Ni", "4c", 0.3515, 0.25, 0.4927], ["B", "4c", 0.0253, 0.25, 0.9371], ["B", "4c", 0.2426, 0.25, 0.185], ["B", "4c", 0.4604, 0.25, 0.9782]], "relaxed_in": "r²SCAN", "starting_structure": "a measured one from the Crystallography Open Database"}, "ground_state": {"method": "r²SCAN", "program": "dft", "energy_above_hull_meV_per_atom": 0, "magnetic_order": "none"}, "notes_on_the_results": {"notes": ["The plasma frequency is 3.22 eV along c, 2.73 along a and 2.34 along b, with a root mean square of 2.79.", "The resistivity times λ is 13.8 × 10⁻¹⁶ Ω m² along c, 18.3 along a and 22.6 along b, with a harmonic mean of 17.5."]}, "run_times": {"this_property": ["r²SCAN single point with band energies, 2 runs (28 atoms, 198 k-points): 80 s (bands at 72 k-points) and 90 s (bands at 172 k-points) on 4 vCPUs (Intel Xeon).", "r²SCAN single point with band energies, 3 runs (28 atoms, 198 k-points): from 30 s to 45 s (both of those: bands at 320 k-points) on 16 vCPUs (AMD EPYC), summing to 1.9 min.", "BoltzTraP2, band interpolation and Boltzmann transport, 3 runs (28 atoms, 9 bands): from 3 s (72 irreducible k-points) to 4 s (420 irreducible k-points) on 4 vCPUs (Intel Xeon), summing to 10 s.", "Together these used 42 vCPU-minutes."]}}